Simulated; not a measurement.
{"material": "Fm-3m Cu(111) on Fm-3m TiN(100)", "family": "joints between two conductors", "design": {"substrate": "TiN", "film": "Cu", "fit": 1}, "method": "One abrupt interface between two stoichiometric slabs in vacuum, at 0 K, with the film strained to the substrate. Indices are on the axes of each space group's standard setting. Each crystal was relaxed beforehand in r²SCAN+rVV10 in VASP. The learned potential PET-MAD ranked its faces and endings, and with D3 chose the arrangement, and but for magnetic metals and some other magnets set the film's thinning and inner displacements and each slab's far face, which DFT holds as they are. r²SCAN+rVV10 in our DFT code (PAW, 480 eV, dipole correction) relaxed up to 6 Å on each side of the interface, and the same atoms of each slab alone, for up to three pairs of endings. The values are those of the pair with the highest work of separation less the cost of its two cuts, which is the potential's less what the bare slabs gain in DFT.", "check_against_measurements": {"summary": "The works were compared with published values for 30 pairs. The 6 pairs of solid elements, whose values rest on estimated surface energies, were 0.27 J/m² off (root mean square), but the 24 of a metal on a carbide, nitride or boride, mostly measured as liquid drops and then raised by 28% (the median by which the solid metals' calculated surface energies exceed their liquids' measured surface tensions), were 1.3 J/m² too high on average, and their differences hardly beat predicting none (1.15 against 1.26 J/m²). The work functions of 41 faces, nearly all of elements, were 0.31 eV off, and 0.11 eV too low on average. Works between other compounds, and the distance, are unchecked. About a fifth of the library was added after this comparison: most of its magnets, ordered alloys and semimetals, every crystal of over 24 atoms, and those with Pr, Nd or a noble gas.", "properties": {"work of separation": {"bar": "missed, with an error in a change of 1.18 J/m², against a bar of 0.45 and 1.44 for predicting no change", "least_change_taken_as_resolved": "1.45 J/m²"}, "contact potential": {"bar": "missed, with an error in a change of 0.41 eV, against a bar of 0.30 and 0.82 for predicting no change", "least_change_taken_as_resolved": "0.45 eV"}}}, "warnings": ["Nothing tests whether the two crystals would react, or whether this interface could be grown. Other faces, endings or oxygen contents can give very different values."], "substrate": {"formula": "TiN", "space_group": "Fm-3m", "lattice_lengths_A": [4.233, 4.233, 4.233], "face": "(100)", "cells_in_the_ending": 1, "outer_planes_before_relaxing": "TiN, TiN at 2.1 Å", "bare_work_function_eV": 2.84}, "film": {"formula": "Cu", "space_group": "Fm-3m", "lattice_lengths_A": [3.569, 3.569, 3.569], "face": "(111)", "cells_in_the_ending": 1, "outer_planes_before_relaxing": "Cu, Cu at 2.1 Å", "note": "The lattice lengths are the unstrained crystal's, and the bare levels the strained film's.", "bare_work_function_eV": 4.99}, "fit": "5 cells of Cu(111) on 3 of TiN(100), with [1-21] along [001], in 26.9 Å² and 66 atoms; the film is strained by +0.6% and −3.2% in the plane and +0.9% along its normal", "values": {"work_of_separation_J_per_m2": 1.8, "shortest_distance_across_A": 2.15, "contact_potential_eV": 2.15}, "standard_errors": {}, "definitions": {"work_of_separation_J_per_m2": "The energy to part the interface into two relaxed slabs, with the film still strained.", "shortest_distance_across_A": "The shortest distance between an atom of the substrate and one of the film.", "contact_potential_eV": "The film's work function less the substrate's, on the bare faces that join."}, "search": ["the learned potential PET-MAD, with D3's dispersion, relaxed 32 placings, and has a work of separation of 2.14 J/m² for this one", "TiN ends, before relaxing and in one cell of its face, in TiN, TiN at 2.1 Å"], "other_endings": [], "bonding": "shortest distance across 2.15 Å (Cu–N, the film's atom first); contacts within 1.17 times their covalent radii and 0.7 Å of both atoms' shortest: Cu–N 7.4 per nm² at 2.15–2.16 Å, Cu–Ti 18.6 per nm² at 2.60–2.80 Å", "structure": {"cell_A": [[2.993, 2.993, 0.0], [-5.986, 2.993, 0.0], [0.0, 0.0, 38.4]], "symbols": "Ti N Ti N Ti N Ti N Ti N Ti N Ti N Ti N Ti N Ti N Ti N Ti N Ti N Ti N Ti N Ti N Ti N Ti N Cu Cu Cu Cu Cu Cu Cu Cu Cu Cu Cu Cu Cu Cu Cu Cu Cu Cu Cu Cu Cu Cu Cu Cu Cu Cu Cu Cu Cu Cu", "substrate_atoms": 36, "positions_from_the_learned_potential_A": [[-1.5, 4.49, 7.76], [-2.99, 2.99, 7.58], [-3.0, 2.99, 9.76], [-1.5, 4.49, 9.74], [-1.5, 4.49, 11.84], [-2.99, 2.99, 11.87], [-3.0, 2.99, 13.98], [-1.5, 4.49, 13.96], [-1.5, 4.49, 16.07], [-2.99, 2.99, 16.09], [-3.0, 3.0, 18.14], [-1.49, 4.48, 18.18], [-4.49, 4.49, 7.76], [-5.98, 2.99, 7.58], [2.99, 2.99, 9.76], [-4.49, 4.49, 9.74], [1.49, 1.5, 11.84], [-2.99, 5.98, 11.87], [2.99, 2.99, 13.99], [1.5, 1.5, 13.95], [1.49, 1.5, 16.08], [-2.99, 5.98, 16.11], [2.99, 2.99, 18.19], [1.5, 1.5, 18.17], [-1.5, 1.49, 7.76], [0.0, 2.99, 7.58], [-0.0, 2.99, 9.76], [-1.5, 1.49, 9.74], [-1.5, 1.5, 11.84], [-0.0, 2.99, 11.87], [0.0, 2.99, 13.98], [-1.5, 1.5, 13.96], [-1.49, 1.5, 16.07], [0.0, 2.99, 16.09], [0.0, 2.99, 18.14], [-1.5, 1.51, 18.18], [-0.28, 1.52, 30.82], [1.1, 1.1, 28.78], [0.09, 0.09, 26.73], [-0.36, 1.46, 24.69], [-4.94, 4.03, 22.73], [-5.96, 3.02, 20.8], [-2.07, 3.31, 30.82], [-0.7, 2.89, 28.78], [-1.71, 1.88, 26.73], [-2.15, 3.22, 24.66], [-0.82, 2.81, 22.52], [-1.73, 1.75, 20.3], [0.32, 3.91, 30.82], [1.7, 3.49, 28.78], [0.68, 2.48, 26.73], [0.23, 3.84, 24.66], [1.59, 3.44, 22.67], [0.65, 2.39, 20.65], [2.12, 2.12, 30.82], [-2.49, 4.69, 28.78], [-3.51, 3.68, 26.73], [-3.93, 5.05, 24.71], [-2.54, 4.58, 22.67], [-3.59, 3.64, 20.65], [-4.47, 2.72, 30.82], [-3.09, 2.29, 28.78], [-1.11, 4.28, 26.73], [-4.52, 2.63, 24.69], [-3.17, 2.17, 22.52], [-1.24, 4.26, 20.3]], "relaxed_positions_A": [[-1.5, 4.49, 7.76], [-2.99, 2.99, 7.58], [-3.0, 2.99, 9.76], [-1.5, 4.49, 9.74], [-1.5, 4.49, 11.84], [-2.99, 2.99, 11.87], [-3.0, 3.0, 13.98], [-1.5, 4.49, 13.95], [-1.51, 4.5, 16.07], [-2.99, 2.99, 16.11], [-3.0, 3.0, 18.15], [-1.49, 4.48, 18.19], [-4.49, 4.49, 7.76], [-5.98, 2.99, 7.58], [2.99, 2.99, 9.76], [-4.49, 4.49, 9.74], [1.49, 1.5, 11.84], [-2.99, 5.98, 11.87], [2.99, 2.99, 13.98], [1.49, 1.5, 13.94], [1.49, 1.5, 16.07], [-3.0, 5.98, 16.12], [2.99, 2.99, 18.22], [1.49, 1.5, 18.15], [-1.5, 1.49, 7.76], [0.0, 2.99, 7.58], [-0.0, 2.99, 9.76], [-1.5, 1.49, 9.74], [-1.5, 1.5, 11.84], [-0.0, 2.99, 11.87], [0.0, 2.99, 13.98], [-1.5, 1.5, 13.95], [-1.49, 1.48, 16.07], [-0.0, 3.0, 16.11], [0.0, 2.98, 18.15], [-1.51, 1.5, 18.19], [-0.26, 1.52, 30.9], [1.12, 1.1, 28.85], [0.11, 0.09, 26.81], [-0.34, 1.47, 24.75], [-4.94, 4.04, 22.77], [-5.97, 3.01, 20.82], [-2.05, 3.32, 30.9], [-0.68, 2.9, 28.85], [-1.69, 1.88, 26.81], [-2.13, 3.23, 24.72], [-0.82, 2.82, 22.58], [-1.74, 1.75, 20.32], [0.34, 3.92, 30.9], [1.72, 3.49, 28.85], [0.7, 2.48, 26.81], [0.24, 3.85, 24.72], [1.6, 3.44, 22.72], [0.63, 2.39, 20.7], [2.14, 2.12, 30.9], [-2.47, 4.69, 28.85], [-3.49, 3.68, 26.81], [-3.91, 5.06, 24.77], [-2.54, 4.6, 22.72], [-3.59, 3.62, 20.7], [-4.45, 2.72, 30.9], [-3.07, 2.3, 28.85], [-1.09, 4.28, 26.81], [-4.51, 2.65, 24.74], [-3.17, 2.17, 22.58], [-1.24, 4.25, 20.32]], "largest_force_eV_per_A": 0.028}, "run_times": ["structure search with the learned potential PET-MAD and D3 (66 atoms): 111 s on 16 vCPUs (AMD EPYC).", "r²SCAN+rVV10 relaxation of a slab in our DFT code, 3 runs (30 to 66 atoms): 24 to 111 s each on 16 vCPUs (AMD EPYC).", "r²SCAN+rVV10 single point of a slab in our DFT code, 3 runs (30 to 66 atoms): 22 to 153 s each on 16 vCPUs (AMD EPYC, Intel Xeon)."]}